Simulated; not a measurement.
{"step": "SiI3OCH(CH2N(CH3)2)(CH3)* → SiI2OCH(CH2N(CH3)2)(CH3)* + I*", "face": "NiSi(010)", "about": "Part of a network of reactions for the thermal atomic layer deposition of NiSi on itself. The slab was cut from the crystal at rev-vdW-DF2's lattice (a = 5.156, b = 3.364, c = 5.600 Å), and is 6.7 Å thick, with its lowest 40% of atoms held and Ni and Si outermost. In rev-vdW-DF2 its surface energy is 16% above that of the lowest face that was tried, (111), at chemical potentials midway between those of the film's equilibria with its two neighbouring solids. In rev-vdW-DF2's tests of this slab with Cl, CO and an adatom, a finer k-mesh than the energies' moved an energy of adsorption by up to 0.01 eV (0.9%), a wider cell (where the site was the same) by 0.05 eV (3.9%), and more held layers by 0.03 eV (2.3%), where the percentages are of those energies' mean size. Large adsorbates in the wide cell also shift the top atoms sideways, by up to 0.5 Å, which those tests don't cover. ", "method": "Plane-wave PAW DFT in our DFT code. rev-vdW-DF2 made the structures and vibrations, from starts that learned potentials proposed, and r²SCAN+rVV10, optB88-vdW and RPBE are single points on those structures. optB88-vdW is close kin to rev-vdW-DF2, so their agreement shows little, and RPBE has no dispersion, so it binds large fragments too weakly. A star marks what is adsorbed. Each fragment is alone in its cell on a clean face, where a film that grows is crowded and rough. Energies are electronic, with no zero-point energy unless they say so. The slab is Ni60Si60, with its lowest 48 atoms held, in a cell of 1.73 nm² by 25 Å, with a dipole correction. Its k-mesh is 2×2 shifted for structures and 3×3 shifted for energies, which are extrapolated from a Gaussian smearing of 0.2 eV. Each energy had a search for lower electronic states. rev-vdW-DF2's also tested for a magnet, and the other methods have spin only where it found one. Wavenumbers are with the slab held still, so by the reduced mass the stretch of a bond to one of its atoms is too low, by up to about half where that atom is much the lighter. Reactants and products are each at their lowest found, and apart, from runs that aren't among those timed here. For a metal complex that any cycle doses, a whole silane, H2, O2, O3 and N2O, that is only among the forms in which it lands from the gas. Free molecules and solids were relaxed in rev-vdW-DF2 too, in cells and meshes of their own, and each method has one cutoff for them and the slab. Atoms count as bonded within 1.22 times the sum of their covalent radii plus 0.1 Å, and hollows of different stacking aren't told apart.", "search": "The learned potential PET-MAD began 18 scans and 40 guesses with the bonds half made, and refined the lowest, which it also tried at 24 other places. Another learned potential climbed from 32 copies of the lowest tops. DFT tried 4 of the lowest paths, and a lower one may exist. Moves between sites and conformers are taken to be faster than the step. One calculator jumped between all these structures, which is the likely cause of any warning on its trajectory's energy.", "known_errors": ["Against 15 barriers of small molecules on Ru, Rh, Ir and NiAl, derived from measurements (three are those of functionals that match molecular beams, one of them RPBE), the mean absolute error was 0.41 eV (46% of the mean size) in rev-vdW-DF2, 0.50 (55%) in r²SCAN+rVV10, 0.35 (39%) in optB88-vdW and 0.16 (18%) in RPBE. On average rev-vdW-DF2 put the 7 from the gas 0.56 eV (77%) too low, the 5 splittings on the surface 0.29 eV (31%) too low and the 3 recombinations 0.28 eV (22%) too high. In rev-vdW-DF2, 29 differences between them of over 0.2 eV (0.87 on average) were 58% off, and 86% had the right sign. So rev-vdW-DF2 missed our pass mark (0.2 eV and 25%, with differences under 50% off and 85% right in sign). RPBE met it. Trends between faces are barely tested. No measured case had a halogen, a precursor or a large ligand, or was on Mo or a silicide.", "A random 162 steps were searched again on PET-MAD alone, about three times as hard and from another seed. In rev-vdW-DF2 its top was over 0.1 eV lower (about 14% of a typical barrier) in 24, and that much higher in 11. Only 10 of the lower ones were converged saddles that lead to the products, and those were at most 0.5 eV lower.", "As a test of the program alone, VASP made r²SCAN+rVV10 single points on the same structures for 1099 steps of smaller fragments without spin. Its barriers differed from our DFT code's by a mean 0.004 eV (0.6% of their mean size), and by at most 0.03."], "outcome": "The top is a saddle that was converged on DFT's forces, with a negative curvature along its mode. DFT relaxations from its two sides gave the structures before and after it. Those could stop at 0.05 eV/Å, so either may be a shelf and no true minimum.", "top_above_the_reactants_eV": {"rev-vdW-DF2": 0.19, "r²SCAN+rVV10": 0.31, "optB88-vdW": 0.14}, "top_above_the_free_molecule_eV": {"rev-vdW-DF2": -1.62, "r²SCAN+rVV10": -1.74, "optB88-vdW": -1.69, "RPBE": 0.56, "range": "2.30 eV, 164% of their mean size (0.12 eV without RPBE)", "signs": "differ, but only by RPBE's"}, "reaction_energy_eV": {"rev-vdW-DF2": -1.71, "r²SCAN+rVV10": -1.89, "optB88-vdW": -1.59, "RPBE": -1.28, "range": "0.61 eV, 38% of their mean size (0.30 eV without RPBE)", "signs": "agree"}, "rates": {"about": "By transition-state theory, at kT/h over the highest in free energy of the top and the two sides, with no tunnelling, diffusion or count of equivalent paths. Where two fragments meet, a constant is per site, and is to be multiplied by both coverages. The adsorbate's atoms vibrate harmonically on a rigid slab, with imaginary modes and those under 50 cm⁻¹ raised to that, which understates the entropy of what is loosely bound.", "°C": [200, 300, 400], "forward": {"rev-vdW-DF2_zero_point_change_to_the_top_eV": -0.02, "rev-vdW-DF2_prefactor_over_the_top_at_300_°C_per_s": "3.9e+12", "log10_rate_constant_per_s": {"rev-vdW-DF2": [10.8, 11.1, 11.4], "r²SCAN+rVV10": [9.5, 10.1, 10.5], "optB88-vdW": [11.3, 11.5, 11.7], "RPBE": [5.0, 6.4, 7.3], "range": [6.3, 5.1, 4.4], "range_without_RPBE": [1.8, 1.4, 1.2]}}, "backward": {"rev-vdW-DF2_zero_point_change_to_the_top_eV": 0.02, "rev-vdW-DF2_prefactor_over_the_top_at_300_°C_per_s": "2.4e+12", "log10_rate_constant_per_s": {"rev-vdW-DF2": [-7.9, -4.4, -1.9], "r²SCAN+rVV10": [-11.2, -7.1, -4.2], "optB88-vdW": [-6.3, -3.0, -0.7], "RPBE": [-9.1, -5.4, -2.7], "range": [4.9, 4.1, 3.5], "range_without_RPBE": [4.9, 4.1, 3.5]}}, "from_the_gas": {"about": "Of an ideal gas that is trapped at every collision, and then either leaves or takes this step, on 15 sites a nm².", "collisions_per_site_and_s_at_10_Pa": [3600.0, 3200.0, 3000.0], "log10_chance_per_collision": {"rev-vdW-DF2": [0.0, 0.0, 0.0], "r²SCAN+rVV10": [0.0, 0.0, 0.0], "optB88-vdW": [0.0, 0.0, 0.0], "RPBE": [-13.9, -12.7, -11.8], "range": [13.9, 12.7, 11.8], "range_without_RPBE": [0.0, 0.0, 0.0]}}}, "in_rev-vdW-DF2": {"apart": {"SiI3OCH(CH2N(CH3)2)(CH3)*": "N to 1 Si; I to 1 Ni", "SiI2OCH(CH2N(CH3)2)(CH3)*": "N to 1 Si; Si to 1 Si; I to 1 Ni (×2)", "I*": "I to 1 Ni and 2 Si"}, "along_the_path": {"before": {"eV_against_the_top_on_the_structures_mesh": -0.06, "parting_Si20–I23_Å": 2.52, "bonded": "N to 1 Si; I to 1 Ni (×2)"}, "top": {"eV_against_the_top_on_the_structures_mesh": 0.0, "parting_Si20–I23_Å": 2.76, "bonded": "N to 1 Si; I to 1 Ni; I to 1 Ni and 1 Si"}, "after": {"eV_against_the_top_on_the_structures_mesh": -0.18, "parting_Si20–I23_Å": 3.9, "bonded": "N to 1 Si; I to 1 Ni and 2 Si; I to 1 Ni and 1 Si"}}, "at_the_top": {"bonds_to_the_slab_Å": {"N10–Si(s)": [2.09], "I21–Ni(s)": [2.69], "I23–Ni(s)": [2.7], "I23–Si(s)": [3.0]}, "own_bonds_Å": {"C1–C5": 1.52, "C5–C7": 1.53, "C7–N10": 1.51, "N10–C11": 1.49, "N10–C15": 1.49, "C5–O19": 1.44, "O19–Si20": 1.65, "Si20–I21": 2.65, "Si20–I22": 2.54, "Si20–I23": 2.76}, "bader_charge_e": -0.35, "bader_charges_e": {"C1": 0.01, "C5": 0.48, "C7": 0.25, "N10": -1.1, "C11": 0.27, "C15": 0.27, "O19": -1.36, "Si20": 1.45, "I21": -0.31, "I22": -0.43, "I23": -0.22}, "work_function_eV": {"clean": 5.02, "with_it": 4.38}, "d_band_centre_of_the_bonded_atoms_when_clean_eV": -1.77, "largest_move_of_a_slab_atom_Å": 0.3, "wavenumbers_cm-1": "40i 19 24 30 40 48 62 73 79 82 96 103 125 154 167 184 222 246 256 271 285 318 332 344 370 413 450 482 568 653 770 880 889 939 963 987 1034 1067 1084 1097 1127 1165 1205 1271 1288 1321 1345 1365 1376 1395 1402 1411 1424 1433 1440 1443 1444 2901 2916 2918 2936 2940 2998 3001 3009 3012 3014 3032 3033", "structure_Å": "C1 0.00 0.00 3.91; H2 -0.91 0.48 4.29; H3 0.34 0.56 3.02; H4 0.77 0.06 4.69; C5 -0.28 -1.45 3.55; H6 -0.66 -1.99 4.44; C7 -1.27 -1.49 2.39; H8 -0.70 -1.20 1.49; H9 -2.05 -0.72 2.53; N10 -2.00 -2.77 2.09; C11 -3.27 -2.82 2.87; H12 -3.81 -3.75 2.63; H13 -3.05 -2.79 3.94; H14 -3.90 -1.96 2.59; C15 -1.22 -3.99 2.44; H16 -0.27 -4.00 1.88; H17 -1.00 -4.01 3.52; H18 -1.81 -4.87 2.17; O19 0.90 -2.13 3.09; Si20 2.44 -2.35 3.64; I21 3.84 -0.31 2.70; I22 2.37 -2.24 6.18; I23 3.64 -4.45 2.31; Si(s) -2.54 -2.67 0.08; Ni(s) 4.43 -0.80 0.12; Si(s) 4.95 -5.96 0.06; Ni(s) 3.18 -3.12 0.00"}}, "notes": ["SiI3OCH(CH2N(CH3)2)(CH3)* is taken as it lands from the gas, with no full bond from its Si to the slab. A form with one may be much lower, and may be the one in which it lands on another face.", "Whatever has over nine atoms other than H is in a wider cell than the rest. Each energy is taken against its own cell's clean slab."], "doubts": ["Some of these results are doubtful; see the notes after them."], "notes_on_the_results": {"doubts": ["SiI3OCH(CH2N(CH3)2)(CH3)* moves distant atoms of the slab by up to 0.45 Å, so its energy may include a change of the face itself.", "SiI2OCH(CH2N(CH3)2)(CH3)* moves distant atoms of the slab by up to 0.42 Å, so its energy may include a change of the face itself.", "On PET-MAD the molecule broke as it landed in 20 of 112 tries, so it probably also has a faster way to split than this one."]}, "run_times": ["a search for a fragment's poses with the learned potential PET-MAD (143 atoms): 2,317 s on 16 vCPUs (Intel Xeon).", "a search for a step's saddles with the learned potential PET-MAD (143 atoms): 1,855 s on 16 vCPUs (AMD EPYC).", "rev-vdW-DF2 search for a saddle and its ends in our DFT code, with the learned potential PET-MAD choosing the steps, 2 runs (143 atoms): 1,084 to 2,168 s each on 16 vCPUs (AMD EPYC).", "rev-vdW-DF2 relaxation of a slab in our DFT code (120 atoms): 128 s on 16 vCPUs (Intel Xeon).", "rev-vdW-DF2 single point on a slab in our DFT code, with a search for lower electronic states, 3 runs (120 to 143 atoms): 95 to 809 s each on 16 vCPUs (AMD EPYC, Intel Xeon).", "r²SCAN+rVV10 single point on a slab in our DFT code, with a search for lower electronic states, 2 runs (120 to 143 atoms): 472 to 474 s each on 16 vCPUs (AMD EPYC, Intel Xeon).", "optB88-vdW single point on a slab in our DFT code, with a search for lower electronic states, 2 runs (120 to 143 atoms): 124 to 152 s each on 16 vCPUs (AMD EPYC, Intel Xeon).", "RPBE single point on a slab in our DFT code, with a search for lower electronic states, 2 runs (120 to 143 atoms): 119 to 466 s each on 16 vCPUs (Intel Xeon).", "searches for saddles and their ends with a learned potential, and not DFT (143 atoms): 32 s on one shared H100.", "rev-vdW-DF2 force constants of an adsorbate by finite differences in our DFT code, 4 runs (143 atoms): 2,184 to 4,684 s each on 16 vCPUs (Intel Xeon)."]}